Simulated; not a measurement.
{"formula": "MgAl", "space_group": "Pmma", "property": "relaxed structure and formation energy", "method": {"name": "r²SCAN", "program": "dft", "known_error": "On alloys and other crystals with few anions or none in our tests, it missed measured formation enthalpies by 0.05 eV per atom and volumes by 1.5% on average. Its competing phases and elements may have used any of our builds. Put on one zero, their energies agreed within 0.13 meV per atom in nine of ten, but about one magnetic run in fifty ended in another state."}, "notes": ["A learned potential took the relaxation's first steps, and DFT finished it. No distortion of lower symmetry was looked for, except any that an order of spins or orbitals brings, so the crystal may be unstable against one.", "The hull is built from a list of measured and predicted phases of these elements, in the same method. Most of those were relaxed by a learned potential and then loosely by DFT, which in a few left the potential's cell as it was.", "The states at the Fermi level are averaged over about 0.1 eV.", "The formation energy is relative to hcp Mg and fcc Al.", "The relaxed crystal is itself among the listed phases, one from the Materials Project."], "structure": {"cell": {"a": 4.885, "b": 2.975, "c": 5.178}, "sites": [["Mg", "2e", 0.25, 0, 0.1689], ["Al", "2f", 0.25, 0.5, 0.6577]], "relaxed_in": "r²SCAN", "before_relaxation": {"source": "a calculated one from the Open Quantum Materials Database", "space_group": "Pmma", "cell": {"a": 4.93, "b": 3.007, "c": 5.19}, "sites": [["Mg", "2e", 0.25, 0, 0.1699], ["Al", "2f", 0.25, 0.5, 0.6603]]}}, "values": {"formation_energy_eV_per_atom": 0.02, "energy_above_hull_meV_per_atom": 36, "cohesive_energy_eV_per_atom": 2.63, "band_gap_eV": 0.0, "states_at_fermi_level_per_eV_per_atom": 0.35, "unenhanced_sommerfeld_coefficient_mJ_per_K2_per_mol_of_atoms": 0.82, "density_g_per_cm3": 2.26, "volume_Å3_per_atom": 18.81, "magnetic_order": "none", "dimensions_of_bonding": 3, "is_polar": false, "nearest_neighbours_Å": {"Mg–Al": 2.94}, "neighbours": {"Mg": "8 Al (2 at 2.94, 4 at 3.00 and 2 at 3.04 Å) and 4 Mg (2 at 2.98 and 2 at 3.00 Å) [anticuboctahedron]", "Al": "8 Mg (2 at 2.94, 4 at 3.00 and 2 at 3.04 Å) and 4 Al (2 at 2.94 and 2 at 2.98 Å) [anticuboctahedron]"}, "lowest_mixture_of_other_formulas": [{"formula": "Mg3Al2", "space_group": "P4_132", "share_of_atoms": 0.625, "formation_energy_eV_per_atom": -0.018, "structure_is_from": "OQMD"}, {"formula": "MgAl2", "space_group": "P6_3/mmc", "share_of_atoms": 0.375, "formation_energy_eV_per_atom": -0.012, "structure_is_from": "the Materials Project"}], "energy_above_that_mixture_meV_per_atom": 36}, "measured": ["Measured on MgAl (phase not stated): band gap 0 eV (metallic, no gap)."], "notes_on_the_results": {"notes": ["Another structure of this formula, one from the Materials Project in space group P4/mmm, lies 12 meV per atom below the crystal. That structure has a formation energy of 0.008 eV per atom and 18.8 Å³ per atom, and is listed with 2 atoms in its primitive cell. On its own mesh of k-points, that structure's gap is zero in r²SCAN.", "No moments survive from a start with parallel spins."]}, "run_times": {"relaxation_and_ground_state": ["The learned potential PET-MAD, first guess at the structure, which DFT may not use (4 atoms): 8 s on 4 vCPUs (AMD EPYC).", "r²SCAN single point, 3 runs (4 atoms): from 5 s (400 k-points, light settings) to 8 s (400 k-points, spin-polarised, light settings) on 4 vCPUs (Intel Xeon), summing to 20 s.", "r²SCAN relaxation (4 atoms, 540 k-points, 6 steps): 13 s on 4 vCPUs (Intel Xeon).", "r²SCAN relaxation (4 atoms, 2,904 k-points, 6 steps): 11 s on 16 vCPUs (Intel Xeon).", "r²SCAN single point with band energies (4 atoms, 600 k-points, bands at 455 k-points): 13 s on 4 vCPUs (Intel Xeon).", "Together these used 6.5 vCPU-minutes."]}}